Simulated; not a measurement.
{"formula": "Sc4Pb2N", "space_group": "I4/mmm", "property": "plasma frequency and Fermi velocity", "method": {"name": "r²SCAN", "program": "The DFT code and BoltzTraP2 26.3.1", "known_error": "In our tests on 28 metals, its plasma frequencies missed the measured ones by 13% in the median and were mostly too high, most of all in the magnets Fe and FeSn, at 1.7 and 2.6 times the measured."}, "notes": ["BoltzTraP2 interpolated the bands from 840 irreducible k-points. The sums over the Fermi surface are at 300 K, without spin–orbit coupling. The plasma frequency is Drude's, unscreened. All electrons are taken to have one mean free path λ, which isn't calculated. Correlations that make electrons heavier are left out.", "These are the figures of the magnetic order that is given, and can change much with that order."], "caution": "The crystal's structure or ground state is in some doubt; see the notes after the results.", "structure": {"cell": {"a": 4.41, "c": 15.055}, "sites": [["Sc", "4c", 0, 0.5, 0], ["Sc", "4e", 0, 0, 0.1515], ["Pb", "4e", 0, 0, 0.3531], ["N", "2a", 0, 0, 0]], "relaxed_in": "r²SCAN", "starting_structure": "a calculated one from the Open Quantum Materials Database"}, "values": {"plasma_frequency_eV": 2.02, "rms_fermi_velocity_1e5_m_per_s": 2.24, "resistivity_times_mean_free_path_1e-16_ohm_m2": 28.9, "lowest_plasma_frequency_eV": 1.86, "highest_plasma_frequency_eV": 2.1, "resistivity_times_mean_free_path_along_best_axis_1e-16_ohm_m2": 26.8, "resistivity_times_mean_free_path_along_worst_axis_1e-16_ohm_m2": 34.1, "spin_polarisation_of_current_percent": 26}, "ground_state": {"method": "r²SCAN", "program": "dft", "energy_above_hull_meV_per_atom": 0, "magnetic_order": "ferromagnetic", "kind_of_order_is_decided_in_this_method": false}, "notes_on_the_results": {"notes": ["The plasma frequency is 2.10 eV in the ab plane and 1.86 along c, with a root mean square of 2.02.", "The resistivity times λ is 26.8 × 10⁻¹⁶ Ω m² in the ab plane and 34.1 along c, with a harmonic mean of 28.9.", "The mean plasma frequency is 1.61 eV for the majority spin and 1.22 eV for the minority spin, which add in squares. In these sums the two spins have 0.39 and 0.26 states per eV and atom, with root-mean-square velocities of 2.29 and 2.17 × 10⁵ m/s. With one relaxation time, the current's spin polarisation is 26%, in favour of the majority spin.", "The remaining notes are on the crystal's structure and ground state.", "The magnetic order is undecided, since the lowest states are too close to rank with confidence. DFT often gives a metal weak moments that the real one lacks, so this one's may not be real."]}, "run_times": {"this_property": ["r²SCAN single point with band energies, 7 runs (7 atoms, 576 k-points, spin-polarised): from 14 s (bands at 335 k-points) to 34 s (bands at 320 k-points) on 16 vCPUs (Intel Xeon), summing to 2.5 min.", "BoltzTraP2, band interpolation and Boltzmann transport, 4 runs (7 atoms, 12 bands): from 4 s (60 irreducible k-points) to 8 s (840 irreducible k-points) on 4 vCPUs (Intel Xeon), summing to 20 s.", "Together these used 42 vCPU-minutes."]}}